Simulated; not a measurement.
{"what": "the C 1s and Si 2p XPS lines at a defect", "defect": "a dangling bond on C, backed by three Si", "place": "0.9 Å into the 4H-SiC from interface 2, the C face, (000-1), of 4H-SiC under SiO₂", "stack": "SiO₂ on the polar faces of 4H-SiC (model 2)", "series": ["XPS lines: the dangling bonds of one stack, in a stack of SiO₂ on the polar faces of 4H-SiC (model 2)"], "model": "The clean cell has 280 atoms and is 11.1 × 11.1 Å in the plane. It repeats 15 Å of 4H-SiC and 11 Å of amorphous SiO₂, with no vacuum. In the plane the 4H-SiC has r²SCAN's lattice constant (a = 3.078 Å). The film is one small, fully bonded network of about 2.3 g/cm³, which stands in for the glass. Interface 1 has 11 Si–O bonds to the film, with one C adatom on three Si. Interface 2 has six C–Si and three C–O bonds to the film. The cell is one of 48 networks that were annealed by switching bonds under a model of springs, with eight H atoms on chosen sorts of site. The learned potential PET-MAD relaxed the lowest, and r²SCAN chose among eight for a low energy, a clean gap, a small field in the channel and a usual density. The cell was aged until 47 anneals and pushes with PET-MAD proposed nothing that r²SCAN put 0.01 eV lower. r²SCAN then relaxed its atoms and its period. A real interface has many local structures, and this is only one. The disorder of so small a cell leaves a built-in field of about 0.6 V/nm in the film, in HSE06, which shifts its levels with depth.", "method": "XPS binding energies by ΔSCF in VASP 6.6.1, with plane waves to 420 eV and PAW potentials, in the screened hybrid HSE06, the meta-GGA r²SCAN and the GGA PBEsol, each self-consistent. A binding energy is the total energy with one core electron taken from one atom, less the ground state's, with the atoms held. The valence electrons relax about the hole. The hole is spherical and has no spin, and the other core electrons are frozen, so there are no multiplets, spin–orbit splittings, satellites or widths. The structures were relaxed beforehand in our DFT code's HSE06. The runs have the one k-point (¼, ¼, ¼). The electron leaves the cell, and the hole's periodic images are removed by this study's own solution of Komsa and Pasquarello's model, with the layers' calculated optical permittivities. That leaves a lone hole at its nearest interface, with the thick layer on each side going on for ever, and with any layer of under 8.5 Å between them as it is. No layer has free carriers. The defect has the lowest form that a search found near its site, from starts that were built by rule or proposed by learned potentials. It's named as it was built, and its bonds show what it became. Only a few of the added and near atoms have a hole. Most near ones were picked for a bond to an added atom or for the largest change of their potential in our DFT code, so they aren't typical. Each charge has the spin that a search for lower electronic states found in our DFT code, and keeps it with the hole. Of the charges that stayed at the defect, those given are up to three that HSE06 has lowest as the Fermi level crosses the gap of 4H-SiC, with the one at its top, and the neutral one of a bare O vacancy. None under −4 was tried, and those over +4 only for some impurities and added protons. The defect's own images are removed by that model too, with static permittivities, and its cell is lined up with the clean stack at the far atoms. The PAW files are C, H, O and Si_GW. VASP's warning from BRMIX comes once, as a charged cell's run starts from neutral atoms' densities, and is harmless there. Where mixing didn't settle, a run went on by direct minimisation, and any error from FEXCP is that first try's.", "known_errors": "Against measurements, this study's HSE06 values (r²SCAN's at metals) were off on average by 0.32 eV (28.4%) in 55 shifts of atoms at interfaces or defects (with the right sign in 50 of the 51 of 0.3 eV or more), 0.33 eV (12.1%) in 16 shifts between layers (with the right sign in 16 of the 16 of 0.3 eV or more) and 0.42 eV (42% of a typical shift of 1 eV) in 38 lines counted from another element's or from a metal's Fermi level. Our marks are 25% with nine right signs in ten for each of the first two groups, and 0.5 eV for the third. By those, the first misses. Without GeO₂'s values, whose miss led us to change Ge's PAW file, the first group was 0.29 eV (26.6%) off, and the first misses. 49 more measured values have no calculated one. A measured peak's assignment to a bonding is itself often inferred, and some were measured on another shell, as Ga's and Ge's 3d. Of the shifts in the first two groups, Si's 36 were 0.20 eV (10.8%) off. As a test of the frozen core, HSE06's shifts between gas molecules were set against all-electron ΔSCF in PySCF: C 1s was, on average over 6 shifts, 0.09 eV (2%) off, mostly too large; Si 2p was, on average over 5 shifts, 0.26 eV (12%) too large. In r²SCAN, a cell of twice the area moved six shifts in three clean stacks by up to 0.04 eV (4% of a shift of 1 eV), and a 4 × 4 mesh of k-points by up to 0.01. A shift between two layers includes this model's interface dipole. Its error can only be judged from the band offsets, which have the functional's own error too. In our DFT code's HSE06 its barrier for holes from 4H-SiC into amorphous SiO₂, at its (0001) face, is 0.59 eV (21%) under the median of 4 laboratories' measurements, which span 1.1 eV. Over this study's defects the size checks average 0.02, 0.03 and 0.07 eV at charges 0, ±1 and ±2 (about 9, 3 and 6% of the initial-state changes), though far-reaching forms have none. At ±3 and ±4, where few have one, the correction for the defect's images averages 0.4 eV (25%). No higher charge has one, so those are the least sure. ", "notes": ["An unpaired electron splits the lines of the atoms that it lies on, and the values are of the mean.", "No value is given where it wasn't run, as r²SCAN's hole had drawn electrons into an empty level. That is so in HSE06 for C11 in charge 0.", "No value is given where the hole pulls an empty level under the filled ones, and draws electrons into it, which sudden photoemission need not do. That is so in r²SCAN and PBEsol for C11 in charge 0.", "No value is given where the far atoms' levels don't move as a lone hole would move them, so that its images can't be removed. That is so in PBEsol for Si24 in charge 0."], "conventions": "A shift is positive where the binding energy is higher, and counts from a layer's mean line in the clean stack: C 1s and Si 2p from that of the 4H-SiC. A mean line is that of the layer's regular inner atoms, with their mean initial state and the mean screening of up to three of them. A shift's initial-state part is that of the core's Kohn–Sham level in the ground state, and its final-state part is the rest, which comes from how the hole is screened. Each binding energy is calculated as a difference from the same line in a gas, and put on an absolute scale by the measured C 1s at 290.91 eV in CH₄ (as given in Huang, J. Chem. Theory Comput., 20, 7990, 2024) and Si 2p at 107.3 eV in SiH₄ (as given in Ozaki, arXiv:1607.05544, 2016). A shift uses no measured value. The valence edge of 4H-SiC is its bulk's, at the layer's middle in the clean stack, in each functional's own bands, and a crystal's includes spin–orbit coupling. Its distance from this cell's last filled level is our DFT code's, with r²SCAN's for PBEsol. A measurement from the Fermi level is higher by that level's height over the edge. An IAO charge is an atom's charge in our DFT code's intrinsic atomic orbitals, in HSE06, without the hole. Atoms keep their numbers in the clean stack. A depth counts from the plane that divides two layers, which an interface's own atoms can lie on either side of. Interface 1 is the Si face, (0001), of 4H-SiC under SiO₂. Interface 2 is the C face, (000-1), of 4H-SiC under SiO₂. Added atoms follow the last. A change is an atom's binding energy with the defect, less its own in the clean stack. Places in Å count from the defect's centre, with z across the layers. A size check is what a cell of twice the area, relaxed again, would add to a line's initial-state part, going by the potential at that atom in our DFT code's HSE06. The values don't include it.", "mean_lines_of_the_clean_stack": [{"line": "Si 2p", "layer": "4H-SiC", "inner_atoms": 60, "of_which_a_hole_counts_in_the_mean": 1, "shift_eV": "the zero", "Si 2p binding energy from the valence edge of 4H-SiC, eV": {"HSE06": 99.23, "r²SCAN": 99.58, "PBEsol": 99.79}, "standard_deviation_of_their_initial_state_shifts_in_PBEsol_eV": 0.13, "slope_of_the_layer's_initial_state_shifts_along_z_in_PBEsol_eV_per_nm": -0.06, "part of the line that is screening by the other layers, in the continuum model, eV": 0.04}, {"line": "C 1s", "layer": "4H-SiC", "inner_atoms": 60, "of_which_a_hole_counts_in_the_mean": 1, "shift_eV": "the zero", "C 1s binding energy from the valence edge of 4H-SiC, eV": {"HSE06": 281.5, "r²SCAN": 281.81, "PBEsol": 282.26}, "standard_deviation_of_their_initial_state_shifts_in_PBEsol_eV": 0.08, "slope_of_the_layer's_initial_state_shifts_along_z_in_PBEsol_eV_per_nm": -0.06, "part of the line that is screening by the other layers, in the continuum model, eV": 0.04}, {"line": "Si 2p", "layer": "amorphous SiO₂", "inner_atoms": 13, "of_which_a_hole_counts_in_the_mean": 3, "shift_eV": {"HSE06": 2.64, "r²SCAN": 2.7, "PBEsol": 2.51}, "Si 2p binding energy from the valence edge of 4H-SiC, eV": {"HSE06": 101.86, "r²SCAN": 102.28, "PBEsol": 102.3}, "standard_deviation_of_their_initial_state_shifts_in_PBEsol_eV": 0.21, "slope_of_the_layer's_initial_state_shifts_along_z_in_PBEsol_eV_per_nm": 0.47, "part of the line that is screening by the other layers, in the continuum model, eV": -0.18}], "the_same_atoms_in_the_clean_stack": [{"atom": "C11", "place": "0.8 Å into the 4H-SiC from interface 2", "bonds_angstrom": {"H184": 1.094, "Si23": 1.861, "Si24": 1.863, "Si27": 1.866}, "iao_charge": -1.0, "C 1s shift, eV": {"HSE06": 0.22, "r²SCAN": 0.25, "PBEsol": 0.2}, "parts_of_PBEsol's_shift_eV": {"initial_state": -0.22, "final_state": 0.42}}, {"atom": "Si24", "place": "1.3 Å into the 4H-SiC from interface 2", "bonds_angstrom": {"C11": 1.863, "C6": 1.868, "C39": 1.905, "C12": 1.914}, "iao_charge": 1.06, "Si 2p shift, eV": {"HSE06": -0.01, "r²SCAN": -0.02, "PBEsol": 0.0}, "parts_of_PBEsol's_shift_eV": {"initial_state": -0.15, "final_state": 0.15}}], "with_the_defect": [{"charge": "0", "net_spin_moment_mu_B": 1, "hirshfeld_spins_in_dft's_HSE06": {"C11": 0.61}, "Fermi levels at which our DFT code's HSE06 has it lowest of the charges that stayed at the defect, in eV over the valence edge of 4H-SiC where that layer comes nearest, in a gap of 3.13 eV": [0.0, 1.78], "place": "0.9 Å into the 4H-SiC from interface 2", "atoms_with_a_hole": [{"atom": "C11", "which": "0.0 Å from the defect's centre", "place": "0.9 Å into the 4H-SiC from interface 2", "bonds_angstrom": {"Si23": 1.837, "Si24": 1.837, "Si27": 1.842}, "bond_angles_degrees": [114, 115, 116], "iao_charge": -0.82, "size_check_eV": 0.0}, {"atom": "Si24", "which": "1.8 Å from the defect's centre", "place": "1.3 Å into the 4H-SiC from interface 2", "bonds_angstrom": {"C11": 1.837, "C6": 1.863, "C12": 1.909, "C39": 1.917}, "iao_charge": 1.05, "Si 2p shift, eV": {"HSE06": -0.02, "r²SCAN": -0.05}, "change_eV": {"HSE06": -0.01, "r²SCAN": -0.03}, "size_check_eV": -0.01}], "near_atoms_angstrom": {"C11": [0.0, 0.0, 0.0], "Si23": [-0.45, -1.73, 0.43], "Si24": [-1.29, 1.25, 0.39], "Si27": [1.72, 0.47, 0.45], "C39": [-1.28, 1.26, 2.31], "Si56": [0.0, 0.01, 2.93], "C38": [-0.43, -1.73, 2.33], "C42": [1.72, 0.49, 2.34], "C14": [2.12, 2.18, -0.25], "C8": [0.87, -2.93, -0.22], "C5": [-2.17, -2.2, -0.19], "C6": [-3.0, 0.74, -0.14], "C13": [3.01, -0.75, -0.15], "C12": [-0.84, 2.99, -0.24], "O264": [1.87, 1.95, -1.67], "O244": [0.84, -2.66, -1.66], "H189": [2.99, -0.72, -1.24]}, "PBEsol's initial-state changes of the near atoms' lines, with no hole, eV": {"C11 1s": 0.49, "Si23 2p": -0.05, "Si24 2p": -0.03, "Si27 2p": -0.03, "C39 1s": 0.06, "Si56 2p": 0.03, "C38 1s": 0.04, "C42 1s": 0.04, "C14 1s": -0.01, "C8 1s": 0.0, "C5 1s": -0.01, "C6 1s": 0.01, "C13 1s": 0.01, "C12 1s": 0.01, "O264 1s": -0.03, "O244 1s": -0.03}}, {"charge": "−1", "net_spin_moment_mu_B": 0, "Fermi levels at which our DFT code's HSE06 has it lowest of the charges that stayed at the defect, in eV over the valence edge of 4H-SiC where that layer comes nearest, in a gap of 3.13 eV": [1.78, 3.13], "place": "0.8 Å into the 4H-SiC from interface 2", "atoms_with_a_hole": [{"atom": "C11", "which": "0.0 Å from the defect's centre", "place": "0.8 Å into the 4H-SiC from interface 2", "bonds_angstrom": {"Si23": 1.781, "Si24": 1.783, "Si27": 1.789}, "bond_angles_degrees": [111, 112, 113], "iao_charge": -1.19, "C 1s shift, eV": {"HSE06": -2.23, "r²SCAN": -2.18, "PBEsol": -2.03}, "parts_of_PBEsol's_shift_eV": {"initial_state": -1.98, "final_state": -0.05}, "change_eV": {"HSE06": -2.45, "r²SCAN": -2.43, "PBEsol": -2.23}, "parts_of_PBEsol's_change_eV": {"initial_state": -1.76, "final_state": -0.47}, "size_check_eV": -0.01}, {"atom": "Si24", "which": "1.8 Å from the defect's centre", "place": "1.3 Å into the 4H-SiC from interface 2", "bonds_angstrom": {"C11": 1.783, "C6": 1.884, "C12": 1.93, "C39": 1.944}, "iao_charge": 1.05, "Si 2p shift, eV": {"HSE06": -1.02, "r²SCAN": -1.02, "PBEsol": -0.93}, "parts_of_PBEsol's_shift_eV": {"initial_state": -1.04, "final_state": 0.11}, "change_eV": {"HSE06": -1.01, "r²SCAN": -1.0, "PBEsol": -0.93}, "parts_of_PBEsol's_change_eV": {"initial_state": -0.89, "final_state": -0.04}, "size_check_eV": -0.01}], "near_atoms_angstrom": {"C11": [0.0, 0.0, 0.0], "Si23": [-0.43, -1.65, 0.52], "Si24": [-1.23, 1.19, 0.49], "Si27": [1.65, 0.45, 0.53], "Si56": [0.0, 0.01, 3.01], "C39": [-1.29, 1.27, 2.43], "C38": [-0.43, -1.75, 2.45], "C14": [2.12, 2.18, -0.13], "C42": [1.74, 0.5, 2.46], "C8": [0.87, -2.92, -0.09], "C5": [-2.16, -2.19, -0.07], "C6": [-2.99, 0.74, -0.01], "C13": [3.0, -0.74, -0.02], "C12": [-0.83, 2.98, -0.11], "O264": [1.9, 2.01, -1.56], "O244": [0.87, -2.69, -1.54], "H189": [2.98, -0.73, -1.12]}, "PBEsol's initial-state changes of the near atoms' lines, with no hole, eV": {"C11 1s": -1.76, "Si23 2p": -0.89, "Si24 2p": -0.89, "Si27 2p": -0.86, "Si56 2p": -0.47, "C39 1s": -0.64, "C38 1s": -0.62, "C14 1s": -0.53, "C42 1s": -0.61, "C8 1s": -0.54, "C5 1s": -0.54, "C6 1s": -0.55, "C13 1s": -0.55, "C12 1s": -0.54, "O264 1s": -0.52, "O244 1s": -0.54}}], "agreement_of_the_functionals_on_the_changes": {"margin": 0.1, "all methods": {"on_each_atom's_sign": {"agree": 2, "disagree": 0, "too_close_to_tell": 1}, "on_each_pair's_order": {"agree": 3, "disagree": 0}}, "r²SCAN against HSE06": {"on_each_atom's_sign": {"agree": 2, "disagree": 0, "too_close_to_tell": 1}, "on_each_pair's_order": {"agree": 3, "disagree": 0}, "mean_difference": 0.00333, "mean_absolute_difference_as_percent_of_the_mean_size": 1.4, "mean_absolute_difference_in_changes_between_atoms_as_percent_of_their_mean_size": 1.6}, "PBEsol against HSE06": {"on_each_atom's_sign": {"agree": 2, "disagree": 0}, "on_each_pair's_order": {"agree": 1, "disagree": 0}, "mean_difference": 0.15, "mean_absolute_difference_as_percent_of_the_mean_size": 8.7, "mean_absolute_difference_in_changes_between_atoms_as_percent_of_their_mean_size": 9.7}}, "median minutes for one hole on 32 CPUs, with each functional starting from the last one's orbitals": {"PBEsol": 3.2, "r²SCAN": 3.9, "HSE06": 18.9}, "run_times": ["single points of the ground state in VASP, in PBEsol, then r²SCAN, then HSE06, 3 runs (279 to 280 atoms): 1,811 to 2,668 s each on 32 vCPUs (AMD EPYC).", "single points with a core hole in VASP, in PBEsol, then r²SCAN, then HSE06, 10 runs (279 to 280 atoms): 1,149 to 3,086 s each on 32 vCPUs (AMD EPYC, Intel Xeon).", "single points with a core hole in VASP, in PBEsol, then r²SCAN (279 atoms): 736 s on 32 vCPUs (AMD EPYC)."]}